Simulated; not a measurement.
{"formula": "LiPb2MnO6", "space_group": "R3", "property": "magnetocrystalline anisotropy and orbital moments", "method": {"name": "r²SCAN with spin–orbit coupling, by second variation with a local stand-in for r²SCAN's exchange–correlation kernel in the spins' response", "program": "dft", "known_error": "On 20 ferromagnetic metals in our tests, given their measured structures and orders, it had the measured easy direction for 15 and the anisotropy constant within a factor of two for 10, but another order can reverse its sign."}, "notes": ["The finest k-mesh has 2,744 points, with 75 empty bands and a smearing of 0.1 eV.", "An element's sites are numbered as they come in the structure.", "The remaining notes are on the crystal's structure and ground state.", "Without a U, r²SCAN can turn an insulating oxide or halide with moments into a metal.", "r²SCAN can give a metal moments that are too large, or that the real one lacks, and can choose the wrong order."], "structure": {"cell": {"a": 5.366, "c": 14.303}, "sites": [["Li", "3a", 0, 0, 0], ["Pb", "3a", 0, 0, 0.2272], ["Pb", "3a", 0, 0, 0.7415], ["Mn", "3a", 0, 0, 0.5257], ["O", "9b", 0.0251, 0.2948, 0.6104], ["O", "9b", 0.0823, 0.7357, 0.1224]], "relaxed_in": "r²SCAN", "starting_structure": "a calculated one from the Alexandria database"}, "values": {"anisotropy_constant_MJ_per_m3": null}, "ground_state": {"method": "r²SCAN", "program": "dft", "energy_above_hull_meV_per_atom": 64, "magnetic_order": "ferromagnetic"}, "notes_on_the_results": {"notes": ["None of the figures below is given as a value, since it is an oxide or a halide that comes out as a metal, which is often false and then spoils the anisotropy.", "Spin–orbit coupling is added to the collinear state by second variation. In r²SCAN the spin moments within atomic spheres are Pb2 −0.09, Mn 2.34, O2 −0.09 μB. The net spin moment gives μ₀M = 0.21 T.", "The spins come out lying in the plane at right angles to c. Along c they cost 0.058 meV per magnetic atom more, so K = −0.078 MJ/m³, to within about 0.013 from the k-points and their smearing.", "Orbital moments within atomic spheres, in second variation, with the spins along c and then along a, and positive where parallel to the atom's spin: Pb2 0.003 and 0.001; Mn −0.019 and −0.018 μB."]}, "run_times": {"this_property": ["r²SCAN single point with force-theorem magnetic anisotropy, 2 runs (10 atoms, 7×7×7 k-mesh, spin-polarised): 22 s and 1.9 min (14×14×14 k-mesh for the non-self-consistent bands) on 16 vCPUs (AMD EPYC).", "pymatgen, Ewald sums of magnetic dipoles: 1 s on 4 vCPUs (Intel Xeon).", "Together these used 36 vCPU-minutes."]}}